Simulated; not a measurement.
{"formula": "Ra2ZnSb2", "space_group": "Ibam", "property": "refractive index and optical absorption", "method": {"name": "r²SCAN+rVV10 by independent particles, moved to HSE06's gap, without excitons, local fields, phonons or spin–orbit coupling", "program": "dft", "known_error": "In our tests on 54 crystals with direct gaps over 1.2 eV, it missed the refractive index measured below the gap by 3% on average, while Abbe numbers were about a quarter too high, and absorption near the edge was often only half the measured."}, "notes": ["If p, d or f levels of Sb form a band edge, spin–orbit coupling mixes them, which can brighten a weak or forbidden transition, though not one that parity forbids, and can shrink the spread between polarisations.", "The onsets share the error of HSE06's gap. In our tests on 150 semiconductors to which it gave 1 to 4 eV, HSE06 missed the measured gap by 0.3 eV on average, and was up to about 1 eV too narrow in ionic ones.", "Coordinates of k are in the reciprocal axes of the conventional cell.", "The remaining notes are on the crystal's structure and ground state.", "Nearly all the compounds of Ra from which the hull is built are copies of like elements' compounds, so a missing competing phase is likelier than usual.", "Without spin–orbit coupling, a narrow gap in r²SCAN+rVV10 of a compound of Sb, Te, Hg or Tl can be too wide as well as too narrow.", "With spin–orbit coupling a gap in r²SCAN+rVV10 is usually too narrow, so it needn't be nearer the real one than the gap without."], "caution": "Some of these results are doubtful; see the notes after them.", "values": {"refractive_index_at_long_wavelengths": 3.19, "electronic_permittivity": 10.2, "refractive_index_at_589_nm": 3.99, "refractive_index_at_589_nm_by_polarisation": {"along a": 4.22, "along b": 3.96, "along c": 3.81}, "birefringence_at_long_wavelengths": 0.213, "birefringence_at_589_nm": 0.408, "abbe_number": null, "onset_of_direct_absorption_at_1_per_μm_eV": 1.26, "onset_above_band_gap_eV": 0.25, "onset_of_direct_absorption_at_10_per_μm_eV": 1.91, "direct_absorption_at_589_nm_per_μm": 23, "efficiency_of_an_ideal_solar_cell_0.5_μm_thick_by_direct_absorption_percent": 24.9}, "structure": {"cell": {"a": 7.376, "b": 14.512, "c": 7.09}, "sites": [["Ra", "8j", 0.2006, 0.3623, 0], ["Zn", "4a", 0, 0, 0.25], ["Sb", "8j", 0.1995, 0.1077, 0]], "relaxed_in": "r²SCAN+rVV10", "starting_structure": "a guess, made by putting other elements into another crystal's structure, with its cell estimated from like compounds, by learned potentials and a fit to DFT's volumes"}, "ground_state": {"method": "r²SCAN+rVV10", "program": "dft", "energy_above_hull_meV_per_atom": 0, "magnetic_order": "none"}, "notes_on_the_results": {"notes": ["Every transition is moved up by 0.26 eV, which makes the least direct gap 1.10 eV, as in HSE06. The band gap in HSE06 is 1.02 eV, and without phonons nothing is absorbed between the two.", "The transition across r²SCAN+rVV10's least direct gap, at a point near k = (0, 1, 0.23), is forbidden or nearly so: its Kane energy 2|p|²/m is under 0.01 eV. The first transition at that point whose mean Kane energy is 1 eV or more lies 0.82 eV higher.", "Some polarisation reaches 1 per μm at 1.22 eV, and at 1.36 eV all of them do, a spread of 0.14 eV. By axis, it is first reached at 1.36 eV along a, 1.28 eV along b and 1.22 eV along c.", "Up to 8 eV, the mean ε₂, smoothed by 0.1 eV, has a peak of 14 at 3.0 eV.", "Light of 589 nm lies above the direct gap, so the index there is the real part of a complex one, which we haven't tested and which can change fast with the wavelength. The mean index doesn't rise from 656 nm to 486, where it is 4.12 and 3.76, so it has no Abbe number.", "Sunlight (AM1.5G) offers 47.4 mA/cm² above the band gap of 1.02 eV, of which a film 500 nm thick on a mirror, with no reflection at its front, absorbs 37.6 by direct transitions. With only the radiative loss of a perfect absorber with that gap, a film's efficiency would be 24.9%.", "Spin–orbit coupling, which is left out, narrows the least direct gap by 0.18 eV, and may move the onsets by as much."]}, "run_times": {"this_property": ["HSE06 single point with band energies (10 atoms, 48 k-points, bands at 9 k-points): 58 s on 32 vCPUs (Intel Xeon).", "r²SCAN+rVV10 single point with independent-particle optics, 2 runs (10 atoms, 96 k-points): 2.1 min (1 k-point for the optics, 38 empty bands) and 28 min (84 empty bands, k·p interpolation between the k-points) on 4 vCPUs (Intel Xeon).", "Together these used 2.5 vCPU-hours."]}}